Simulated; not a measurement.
{"material": "amorphous SiO₂/largely crystalline HfO₂ with an oxide layer of 75% Mg and 25% B", "family": "dipole layers between amorphous silica and largely crystalline hafnia", "design": {"dopant": "Mg", "codopant": "B", "share": 25}, "added_cations_1e14_per_cm2": {"B": 1.81, "Mg": 5.44}, "method": "Learned potentials made this structure. NEP89 quenched the two films, and PET-MAD relaxed them, and then, with every mass set to 25 u, melted the middle of the stack at 5000 K, held it at 3200 K for 4.5 ps, cooled it to 1400 K in 9 ps and then to 100 K, and relaxed it. r²SCAN at 500 eV (PAW, Γ point, dipole correction) then relaxed it for up to 12 steps, towards 0.12 eV/Å. Atoms tagged 0 stayed where the potentials put them, and those tagged 2 moved as one body. The undoped stacks' and crystalline oxides' values were calculated beforehand in the DFT code, with the same PAW files. A threshold shift is the vacuum step of a blank, which is the same stack with a layer of HfO₂, less this stack's.", "check_against_measurements": "This method missed its check: for six elements, differences between mean shifts were 0.32 V off, where 0.25 was allowed and predicting no change gives 0.44. That supports a large change's direction, and not its size. The other quantities are unchecked.", "limits": "There is no silicon channel, gate metal or fixed charge, and the layer was put at the interface by hand. The potentials have no explicit long-range electrostatics. PET-MAD's energies favour large dipoles more than r²SCAN's do, so it probably exaggerates differences between layers. The slab's free faces can set its gap. The melt's height is fixed by an assumed volume for each oxide, which the added thickness mostly repeats.", "note": "This is one small glass. Its step scatters from glass to glass by 0.6 to 1.2 V, depending on the layer, so only the mean of many is a prediction. A state's shares are as the DFT code divides it among the atoms, and another division would give other shares.", "zero_of_the_shifts": "The blank only adds HfO₂ to HfO₂, which should shift nothing, yet its vacuum step lies 0.26 ± 0.05 V from that of the stack with no layer, for an unknown cause. So the zero of these shifts is unsure by about that much, and those from the blank were mostly more negative than the measured ones. This layer's mean shift is negative from the blank and positive from the stack with no layer, so the calculation doesn't show which way it moves a threshold.", "threshold_shift_of_all_cells_V": {"mean": -0.248, "standard_error": 0.075, "cells": 127, "mean_from_the_stack_with_no_layer": 0.017}, "r2SCAN": {"vacuum_step_hafnia_less_silica_eV": -1.779, "slab_gap_eV": 2.444, "highest_filled_state_shares": {"O": 0.95, "Si": 0.03, "Hf": 0.0, "Mg": 0.02, "B": 0.0}, "lowest_empty_state_shares": {"O": 0.41, "Si": 0.0, "Hf": 0.59, "Mg": 0.0, "B": 0.0}, "threshold_shift_V": 0.44, "largest_force_left_eV_per_angstrom": 0.302, "dopants": {"B": {"effective_coordination_number": 2.99, "oxygen_bond_angstrom": 1.366, "share_of_its_oxygens_on_Si": 0.17, "share_of_its_oxygens_on_Hf": 0.83}, "Mg": {"effective_coordination_number": 4.38, "oxygen_bond_angstrom": 2.076, "share_of_its_oxygens_on_Si": 0.54, "share_of_its_oxygens_on_Hf": 0.69}}, "Si_O_Si_bridges": 41, "oxygens_on_one_Si": 14, "O_O_bonds": 0}, "structure_from_the_learned_potentials": {"cell_angstrom": [10.5, 10.5, 28.0], "elements": "O Si O O O O Si O O O Si O O O Si O O Si O Si O Si O O O Si O Si Si O Si Si O O O O Si O O O O O Si O O O O O Si Si Si Si O O O O O O O O Si O O Si Si Si O O Si O Si O Hf O O O Hf Hf Hf O O O Hf Hf O O O Hf Hf O O Hf O O O O Hf O O Hf Hf Hf O O O O O O Hf O Hf O O O O O Hf O Hf Hf O Hf O Hf O O O O O O Hf O Hf O O O O O Hf Hf O O O O Mg O Mg O O Mg B Mg O Mg O O B O Mg O O", "tags": "10101111011001011011101010001011110111000010000100101010010000010110110022222221112212211212111112211222112221112121212121212121221122121211121111111111111111111", "positions_angstrom": [[8.673, 0.353, 14.617], [9.276, 6.598, 8.816], [1.019, 10.252, 9.855], [2.996, 5.014, 5.099], [7.282, 2.041, 11.085], [0.232, 8.334, 14.536], [7.114, 2.429, 12.655], [0.055, 8.975, 11.888], [1.563, 6.036, 6.83], [8.792, 6.455, 10.402], [10.335, 10.316, 10.961], [9.256, 2.443, 7.384], [2.486, 1.594, 8.824], [9.152, 6.514, 12.863], [8.118, 1.306, 7.273], [8.848, 10.39, 10.323], [0.078, 3.745, 11.566], [5.619, 5.34, 8.37], [3.129, 0.383, 11.251], [2.573, 0.269, 9.744], [2.542, 3.151, 10.878], [3.418, 9.474, 7.353], [0.455, 2.341, 14.063], [8.483, 7.932, 8.298], [4.285, 6.006, 15.14], [4.455, 5.193, 5.802], [5.246, 6.572, 5.44], [1.819, 4.564, 6.167], [5.848, 9.018, 11.544], [4.248, 5.209, 7.46], [3.448, 10.472, 12.78], [1.315, 3.923, 10.224], [7.545, 5.33, 15.245], [8.653, 2.851, 13.117], [0.328, 7.123, 8.763], [5.325, 5.282, 9.941], [0.985, 8.463, 13.124], [10.455, 1.141, 11.86], [0.644, 3.569, 8.671], [4.739, 2.2, 7.516], [10.146, 8.079, 6.388], [4.772, 8.794, 6.777], [8.001, 6.93, 11.808], [6.522, 4.073, 7.851], [7.016, 1.912, 6.239], [3.622, 9.763, 8.956], [6.17, 6.789, 7.898], [6.206, 10.187, 10.488], [5.922, 2.996, 6.76], [5.887, 7.631, 6.525], [7.434, 0.707, 10.176], [8.675, 8.676, 6.872], [5.053, 7.708, 10.967], [8.685, 10.321, 6.921], [1.524, 6.931, 12.829], [0.257, 4.085, 6.064], [2.465, 3.141, 6.688], [6.69, 5.98, 12.086], [2.119, 8.528, 7.206], [7.323, 1.287, 8.687], [10.026, 3.853, 7.517], [3.101, 0.407, 6.62], [5.366, 3.873, 5.5], [5.192, 6.125, 11.311], [0.922, 7.451, 7.269], [7.376, 4.154, 16.362], [4.24, 5.485, 12.415], [9.201, 5.213, 7.917], [10.211, 2.542, 12.621], [1.413, 5.489, 10.328], [3.167, 1.871, 7.368], [7.318, 8.254, 6.034], [9.796, 2.398, 21.371], [8.441, 9.402, 22.832], [3.19, 5.898, 22.842], [8.441, 5.898, 22.833], [9.809, 5.897, 21.364], [7.139, 4.146, 22.471], [9.809, 9.399, 21.363], [9.949, 5.828, 19.196], [2.753, 0.496, 16.36], [0.416, 2.487, 16.727], [1.894, 7.648, 22.471], [7.146, 7.649, 22.463], [4.857, 5.631, 19.18], [8.382, 0.662, 20.881], [5.991, 2.4, 22.9], [0.069, 4.017, 18.138], [8.947, 7.548, 18.767], [3.133, 4.14, 20.89], [5.459, 0.784, 17.701], [1.886, 0.65, 22.479], [10.372, 10.123, 16.522], [7.242, 6.436, 18.864], [3.407, 1.329, 13.685], [7.211, 8.903, 18.166], [8.375, 9.508, 16.21], [0.738, 2.398, 22.901], [5.662, 4.146, 21.087], [2.266, 2.202, 15.239], [9.225, 6.743, 14.975], [4.556, 5.898, 21.369], [0.413, 4.146, 21.088], [6.001, 5.903, 22.891], [6.012, 4.274, 17.308], [10.146, 2.444, 19.251], [3.145, 7.65, 20.887], [5.66, 0.652, 21.087], [4.544, 2.4, 21.378], [4.634, 9.399, 19.251], [6.96, 0.575, 18.925], [6.829, 2.486, 19.359], [6.002, 9.397, 22.893], [3.919, 2.395, 19.142], [5.671, 7.65, 21.075], [6.732, 1.011, 13.354], [7.139, 0.651, 22.47], [7.896, 8.166, 14.847], [4.556, 9.4, 21.371], [3.526, 0.506, 18.402], [3.182, 2.401, 22.86], [5.596, 7.67, 18.641], [8.383, 4.139, 20.882], [3.851, 4.026, 18.05], [0.749, 5.902, 22.895], [1.71, 10.363, 18.662], [3.19, 9.401, 22.843], [9.345, 7.596, 16.854], [0.412, 0.653, 21.088], [3.131, 0.662, 20.892], [2.201, 5.848, 14.439], [3.86, 2.918, 16.354], [1.888, 4.145, 22.478], [8.433, 2.4, 22.85], [8.5, 4.258, 17.575], [0.423, 7.649, 21.078], [8.388, 0.756, 17.624], [8.396, 7.65, 20.877], [10.448, 0.57, 18.271], [6.925, 4.42, 19.188], [1.983, 4.516, 17.92], [0.748, 9.396, 22.894], [0.436, 5.562, 15.238], [9.69, 9.396, 19.255], [9.398, 2.022, 15.379], [7.399, 2.7, 15.7], [1.568, 9.297, 15.881], [4.787, 7.563, 16.902], [2.249, 9.492, 13.387], [3.686, 3.492, 12.41], [7.313, 0.419, 14.428], [0.177, 5.894, 11.666], [2.639, 3.941, 14.118], [5.797, 5.241, 13.909], [6.556, 10.458, 15.456], [2.688, 7.564, 15.717], [3.972, 7.096, 15.927], [4.854, 9.616, 12.706], [5.628, 1.672, 15.997], [7.356, 8.417, 11.909], [5.908, 3.435, 13.014]]}, "structure_after_r2SCAN": {"cell_angstrom": [10.5, 10.5, 28.0], "elements": "O Si O O O O Si O O O Si O O O Si O O Si O Si O Si O O O Si O Si Si O Si Si O O O O Si O O O O O Si O O O O O Si Si Si Si O O O O O O O O Si O O Si Si Si O O Si O Si O Hf O O O Hf Hf Hf O O O Hf Hf O O O Hf Hf O O Hf O O O O Hf O O Hf Hf Hf O O O O O O Hf O Hf O O O O O Hf O Hf Hf O Hf O Hf O O O O O O Hf O Hf O O O O O Hf Hf O O O O Mg O Mg O O Mg B Mg O Mg O O B O Mg O O", "tags": "10101111011001011011101010001011110111000010000100101010010000010110110022222221112212211212111112211222112221112121212121212121221122121211121111111111111111111", "positions_angstrom": [[9.09, 0.222, 14.122], [9.276, 6.598, 8.816], [0.975, 10.231, 9.676], [2.996, 5.014, 5.099], [7.241, 1.896, 11.103], [0.171, 8.34, 14.365], [7.249, 2.413, 12.627], [0.195, 9.13, 11.845], [1.563, 6.036, 6.83], [8.736, 6.437, 10.349], [10.374, 10.384, 10.852], [9.256, 2.443, 7.384], [2.486, 1.594, 8.824], [9.32, 6.475, 12.716], [8.118, 1.306, 7.273], [8.859, 10.336, 10.293], [0.242, 3.866, 11.504], [5.619, 5.34, 8.37], [3.012, 0.261, 11.214], [2.527, 0.236, 9.682], [2.655, 3.153, 10.809], [3.418, 9.474, 7.353], [0.666, 2.359, 13.89], [8.483, 7.932, 8.298], [4.7, 5.911, 15.007], [4.455, 5.193, 5.802], [5.246, 6.572, 5.44], [1.819, 4.564, 6.167], [5.916, 8.966, 11.495], [4.248, 5.209, 7.46], [3.529, 10.475, 12.695], [1.432, 3.954, 10.168], [7.97, 5.009, 15.001], [8.781, 2.898, 12.905], [0.328, 7.123, 8.763], [5.38, 5.245, 9.951], [1.087, 8.58, 13.075], [10.537, 1.29, 11.587], [0.644, 3.569, 8.671], [4.739, 2.2, 7.516], [10.146, 8.079, 6.388], [4.772, 8.794, 6.777], [8.068, 6.898, 11.792], [6.522, 4.073, 7.851], [7.016, 1.912, 6.239], [3.622, 9.763, 8.956], [6.17, 6.789, 7.898], [6.24, 10.081, 10.389], [5.922, 2.996, 6.76], [5.887, 7.631, 6.525], [7.448, 0.632, 10.134], [8.675, 8.676, 6.872], [5.108, 7.673, 10.932], [8.685, 10.321, 6.921], [1.738, 7.136, 12.672], [0.257, 4.085, 6.064], [2.465, 3.141, 6.688], [6.73, 5.969, 12.103], [2.119, 8.528, 7.206], [7.323, 1.287, 8.687], [10.026, 3.853, 7.517], [3.101, 0.407, 6.62], [5.366, 3.873, 5.5], [5.238, 6.107, 11.301], [0.922, 7.451, 7.269], [7.913, 3.847, 16.138], [4.204, 5.515, 12.36], [9.201, 5.213, 7.917], [10.362, 2.612, 12.502], [1.632, 5.518, 10.217], [3.167, 1.871, 7.368], [7.318, 8.254, 6.034], [10.45, 2.245, 21.063], [9.095, 9.249, 22.524], [3.845, 5.745, 22.533], [9.095, 5.744, 22.525], [10.463, 5.744, 21.056], [7.794, 3.992, 22.162], [10.463, 9.246, 21.055], [10.536, 5.685, 18.921], [3.653, 0.512, 16.08], [1.068, 2.384, 16.522], [2.548, 7.494, 22.163], [7.8, 7.495, 22.155], [5.458, 5.508, 18.908], [9.037, 0.509, 20.573], [6.645, 2.247, 22.591], [0.651, 3.909, 17.952], [9.524, 7.43, 18.464], [3.787, 3.987, 20.582], [6.107, 0.664, 17.45], [2.54, 0.497, 22.17], [11.114, 10.247, 16.052], [7.858, 6.255, 18.564], [3.652, 1.405, 13.436], [7.825, 8.744, 18.035], [9.103, 9.26, 15.652], [1.393, 2.245, 22.593], [6.316, 3.993, 20.778], [2.705, 2.264, 15.109], [9.562, 6.412, 14.799], [5.211, 5.745, 21.061], [1.067, 3.992, 20.78], [6.655, 5.75, 22.583], [6.585, 4.088, 17.094], [10.793, 2.25, 18.968], [3.799, 7.497, 20.579], [6.315, 0.499, 20.779], [5.198, 2.246, 21.07], [5.254, 9.243, 18.977], [7.686, 0.418, 18.555], [7.6, 2.322, 19.045], [6.656, 9.244, 22.585], [4.586, 2.283, 18.873], [6.326, 7.497, 20.767], [6.869, 1.09, 13.531], [7.794, 0.498, 22.162], [8.143, 7.788, 14.797], [5.21, 9.247, 21.063], [4.226, 0.378, 18.177], [3.836, 2.248, 22.551], [6.208, 7.524, 18.367], [9.038, 3.986, 20.574], [4.42, 3.945, 17.815], [1.404, 5.749, 22.587], [2.395, 10.107, 18.121], [3.844, 9.248, 22.535], [9.943, 7.416, 16.581], [1.067, 0.499, 20.78], [3.786, 0.509, 20.584], [2.722, 5.894, 14.055], [4.371, 2.948, 16.096], [2.542, 3.992, 22.169], [9.087, 2.247, 22.542], [9.127, 4.094, 17.241], [1.077, 7.496, 20.77], [9.104, 0.529, 17.218], [9.05, 7.497, 20.569], [11.112, 0.412, 17.957], [7.52, 4.263, 18.915], [2.541, 4.436, 17.729], [1.403, 9.242, 22.586], [0.914, 5.578, 14.81], [10.369, 9.256, 18.932], [9.941, 1.644, 15.324], [7.923, 2.379, 15.565], [2.411, 9.431, 15.772], [5.221, 7.506, 16.707], [2.349, 9.604, 13.505], [3.872, 3.344, 12.297], [7.729, 0.293, 14.253], [0.424, 6.002, 11.564], [2.967, 3.921, 14.019], [6.175, 5.126, 13.921], [7.181, 10.143, 15.296], [3.169, 7.574, 15.415], [4.407, 7.042, 15.735], [4.923, 9.609, 12.636], [5.971, 1.342, 15.618], [7.406, 8.384, 11.931], [6.038, 3.422, 12.945]]}, "run_times": ["melt and quench of 2 cells with the learned potential PET-MAD, 64 runs (161 atoms): 2,740 to 5,607 s each on 4 vCPUs (AMD EPYC, Intel Xeon).", "r²SCAN relaxation, 128 runs (161 atoms): 110 to 922 s each on 16 vCPUs (AMD EPYC, Intel Xeon).", "HSE06 single point, 4 runs (161 atoms): 529 to 701 s each on 16 vCPUs (AMD EPYC, Intel Xeon)."]}